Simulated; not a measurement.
{"property": "XPS core-level shifts at a defect", "host": "rutile TiO₂", "formula": "TiO2", "space_group": "P4_2/mnm", "defect": "Mg on a site of Ti next to a vacancy of O", "symbol": "Mg_Ti–v_O(0)", "charge": 0, "series": ["Core-level shifts of Mg in rutile TiO₂", "Core-level shifts of the host's atoms around a guest on a site of Ti next to a vacancy of O in rutile TiO₂"], "method": "Every value is calculated by DFT, and not measured, in the plane-wave PAW program VASP 6.6.1. The cell has 144 sites, on a lattice from r²SCAN in our DFT code, with one mean-value k-point, a cutoff of 410 eV and the PAW files Mg_GW, O and Ti_sv. The start is the lowest state of this charge in an earlier search of many sites, shapes and spins, in r²SCAN and HSE06. Its relaxation is in the meta-GGA r²SCAN, as a closed shell. That state's bonds, charges and core levels are used to choose at most three atoms, within 5.5 Å of the defect. On that structure, r²SCAN, the screened hybrid HSE06 and the GGA PBEsol give each one's binding energy as the difference of two total energies (ΔSCF), without and with a whole core hole. Its electron leaves the cell, the valence electrons relax, and the atoms and the other core electrons are held. The hole has no spin, and there is no spin–orbit coupling. Such an energy holds a constant of the PAW file, so only its shift is given, from a reference in the same supercell. Our own code aligns each cell with the perfect one by its far atoms' core levels, and takes out the potential of a charged defect's images, as Kumagai and Oba's point charges (Phys. Rev. B 89, 195205) in the crystal's calculated static permittivity. Bader charges are from critic2, with the smooth valence density summed in the whole density's basins, so they can differ from all-electron ones. The warm-ups start from neutral atoms' density, which in a charged cell draws a harmless warning from VASP's mixer (BRMIX).", "definitions": "A positive shift is to a higher binding energy. It's that between two peaks of one sample, with one Fermi level, in the limit of few defects. A defect that moves the Fermi level also moves all the peaks together, which isn't counted. A charged defect's own potential is counted, with no screening by free carriers or by a nearby defect of the other sign. The initial-state part is from the Kohn–Sham core level in the ground state, and the screening part is the rest, which is negative where the electrons screen the hole better than at the reference. The final state is the one that an SCF with a closed shell reached, and there are no satellites, widths or intensities. Few atoms lie beside a dilute defect, so a shift doesn't show that its peak could be seen. A small v is a vacancy.", "lab_check": "This method missed its lab check, whose mark was a mean miss of 25%. On 36 shifts of a host's atom with one or two known bonds changed, r²SCAN's mean miss was 0.63 eV, or 56% of the measured shifts' mean size (59% in HSE06 and 52% in PBEsol). Of the 34 that were measured at 0.3 eV or more, it gave 33 the right sign and 1 almost no shift, but it gave the smaller shift of Si–H in silicon the wrong sign. All are lines of O, C, Si, Ge or As, so no metal's line was checked, and none was measured at a lone defect in a bulk crystal. They are of the same bond at a surface, at an interface or in a film, where its strain, screening and charge differ. Our shift was too large in 13 of the 14 where our defect was charged (mostly O–H), and too small in 15 of the 22 where it was neutral. On 6 shifts between two forms of a guest, mostly in heavily doped or implanted samples, r²SCAN's mean miss was 2.55 eV (89%), with every sign right. Most of that miss is from two shifts in SiO₂ between forms of opposite charge, which it made about 2.5 times too large.", "known_error": "In our tests in r²SCAN, a cell about twice as large moved 35 shifts at 16 charged defects by a mean 0.02 eV (1.5% of their mean size) and at most 0.08, and 12 shifts at 6 neutral ones by a mean 0.04 eV (6%) and at most 0.15, at a deep defect in silicon. A cutoff of 600 eV with harder PAW files for the light elements moved 20 shifts by a mean 0.01 eV (0.7%). Like atoms' core levels in the perfect cells differ by up to 0.04 eV, and mostly by under 0.01, so a shift of under 0.1 eV means little. Searching 61 defects again, with three times the random moves, found a lower state at 7 of their 183 stable charges (4%).", "notes": ["In our test on one pair of gas molecules, the frozen core of this PAW file for Mg made the Mg 2p shift 13% larger than all-electron ΔSCF's in PySCF."], "lines": [{"line": "Mg 2p", "atom": "Mg1", "which": "the defect's own Mg", "neighbours_in_r²SCAN": "5 O at 1.94 to 2.03 Å", "Bader_charge_in_r²SCAN_e": 1.68, "against": "the line of Mg_Ti(-2) in the same crystal", "shift_eV": {"r²SCAN": 0.33, "HSE06": 0.36, "PBEsol": 0.31}, "agreement_between_methods": "The three methods agree on the sign. They span 0.05 eV, or 15% of their mean size.", "parts_in_r²SCAN_eV": {"initial_state": 0.32, "screening": 0.01}, "alignment_and_images_included_in_r²SCAN_eV": -0.07, "reference_sites_in_r²SCAN": [{"neighbours": "6 O at 2.03 to 2.04 Å", "Bader_charge_e": 1.69}]}, {"line": "O 1s", "atom": "O2", "which": "the O whose bonds the defect changes most, or one of several such, which is on or near a site of its own, 1.9 Å from the nearest part of the defect", "neighbours_in_r²SCAN": "2 Ti at 1.85 to 1.87 Å and 1 Mg at 1.94 Å", "Bader_charge_in_r²SCAN_e": -1.19, "against": "the line of O in the perfect crystal", "shift_eV": {"r²SCAN": -0.13, "HSE06": -0.17, "PBEsol": -0.11}, "agreement_between_methods": "The three methods agree on the sign. They span 0.06 eV, or 44% of their mean size.", "parts_in_r²SCAN_eV": {"initial_state": -0.33, "screening": 0.2}, "alignment_and_images_included_in_r²SCAN_eV": -0.09, "reference_sites_in_r²SCAN": [{"neighbours": "3 Ti at 1.95 to 1.98 Å", "Bader_charge_e": -1.17}]}, {"line": "Ti 2p", "atom": "Ti8", "which": "the Ti whose bonds the defect changes most, or one of several such, which is on or near a site of its own, 2.3 Å from the nearest part of the defect", "neighbours_in_r²SCAN": "5 O at 1.77 to 1.93 Å", "Bader_charge_in_r²SCAN_e": 2.26, "against": "the line of Ti in the perfect crystal", "shift_eV": {"r²SCAN": -0.31, "HSE06": -0.39, "PBEsol": -0.28}, "agreement_between_methods": "The three methods agree on the sign. They span 0.11 eV, or 34% of their mean size.", "parts_in_r²SCAN_eV": {"initial_state": -0.47, "screening": 0.16}, "alignment_and_images_included_in_r²SCAN_eV": -0.09, "reference_sites_in_r²SCAN": [{"neighbours": "6 O at 1.95 to 1.98 Å", "Bader_charge_e": 2.34}]}], "structure_in_r²SCAN": {"shape": "One Mg lies on a 6-fold site of Ti, with 5 O at 1.94 to 2.03 Å. A 3-fold site of O is empty, 2.13 Å from the Mg.", "largest_force_eV_per_Å": 0.03, "triplet_above_the_closed_shell_at_this_structure_and_k_point_eV": 2.42, "nearest_and_most_shifted_atoms": {"columns": "atom, x, y and z (Å from the defect's middle), Bader charge (e), and initial-state shift (eV; Mg 2p, O 1s and Ti 2p) from its own site in the perfect crystal, or for one of the defect's own atoms from its reference", "rows": ["Mg1 0.506 -0.504 -0.789 +1.68 +0.32", "O2 1.343 -1.354 -2.320 -1.19 -0.33", "O3 1.257 -1.259 0.871 -1.24 -0.22", "O4 1.787 1.043 -0.678 -1.19 -0.20", "O5 -1.043 -1.786 -0.672 -1.19 -0.20", "O6 -0.508 0.504 -2.234 -1.18 -0.27", "Ti7 0.554 -0.567 2.466 +2.26 -0.43", "Ti8 -2.114 2.112 0.779 +2.26 -0.47", "O9 -0.966 2.730 2.208 -1.19 +0.05", "O10 -2.733 0.964 2.208 -1.19 +0.05", "O11 -2.733 0.961 -0.633 -1.19 +0.04", "O12 -0.962 2.732 -0.634 -1.19 +0.05", "O13 1.718 1.003 2.251 -1.20 +0.00", "O14 -1.008 -1.723 2.251 -1.20 -0.01", "Ti15 0.409 -0.409 -3.640 +2.34 -0.21", "O16 -0.473 0.472 3.759 -1.17 +0.03", "O17 1.339 -1.342 3.847 -1.12 +0.47", "O18 -3.365 3.363 0.780 -1.14 +0.42"]}, "references": {"Mg_Ti(-2)": "One Mg lies on a 6-fold site of Ti, with 6 O at 2.03 to 2.04 Å."}, "primitive_cell_Å": ["0.0000 0.0000 2.9532", "4.5962 0.0000 0.0000", "0.0000 4.5962 0.0000"], "supercell_matrix": [[3, 0, 2], [-3, 2, 0], [-3, 0, 2]], "nearest_image_Å": 12.8}, "run_times": ["r²SCAN relaxation in VASP, with core levels and a triplet's single point, 2 runs (143 to 144 atoms): 1,209 to 1,922 s each on 16 vCPUs (AMD EPYC).", "r²SCAN relaxation of the perfect cell in VASP, with core levels and Bader charges (144 atoms): 364 s on 16 vCPUs (AMD EPYC).", "r²SCAN single point in VASP, and its Bader charges in critic2, 3 runs (143 to 144 atoms): 232 to 329 s each on 16 vCPUs (AMD EPYC, Intel Xeon).", "r²SCAN single points without a core hole and with each, in VASP, from a semilocal warm-up, 4 runs (143 to 144 atoms): 408 to 1,713 s each on 16 vCPUs (AMD EPYC, Intel Xeon).", "HSE06 single point without a core hole, in VASP, from a semilocal warm-up, 3 runs (143 to 144 atoms): 1,657 to 2,148 s each on 16 vCPUs (AMD EPYC, Intel Xeon).", "HSE06 single point with a core hole, in VASP, from a semilocal warm-up, 6 runs (143 to 144 atoms): 1,807 to 3,224 s each on 16 vCPUs (AMD EPYC, Intel Xeon).", "PBEsol single points without a core hole and with each, in VASP, from a semilocal warm-up, 4 runs (143 to 144 atoms): 181 to 828 s each on 16 vCPUs (AMD EPYC, Intel Xeon).", "PBEsol single point without a core hole, in VASP, from a semilocal warm-up (144 atoms): 177 s on 16 vCPUs (AMD EPYC)."]}